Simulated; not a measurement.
{"formula": "NaSr3Be3(BO3)3F4", "space_group": "R3m", "property": "Seebeck coefficient against doping and temperature", "of": {"carriers": "electrons"}, "method": {"name": "Boltzmann equation at a constant relaxation time, on HSE06's bands with spin–orbit coupling, as our own script fitted them to its levels and r²SCAN's", "program": "The DFT code and BoltzTraP2 26.3.1", "known_error": "In our only tests with gaps over 1 eV in r²SCAN, on three oxides and TiCoSb, whose gaps reach 2.2 eV, it fell short of all 14 measured coefficients, typically by a third."}, "notes": ["BoltzTraP2 interpolated the bands from 55 k-points that symmetry leaves distinct, and misses further points near the edges by about 1 meV.", "Each mass is that of one parabolic band with as many electrons and the same conductivity or Seebeck coefficient.", "The values without an axis are for grains of all orientations side by side.", "While one sign of carrier conducts, the coefficient depends on how the relaxation time changes with energy, and not on its length. The second set of values has scattering in proportion to the density of states, which in doped crystals missed measurements by more, nearly always falling short, and sometimes had the wrong sign.", "The highest power factor is sought among the dopings of 10¹⁷ to 10²¹ per cm³ that give the coefficient the carriers' own sign, and leave the Fermi level within 0.5 eV of the gap.", "Doping only moves the Fermi level in the static crystal's bands, which is crude at 10²¹ per cm³. Phonon drag and polarons are left out, and whether the crystal can be so doped or so heated isn't calculated.", "The remaining notes are on the crystal's structure and ground state.", "The gap in r²SCAN is typically 20 to 30% too narrow, by our tests."], "caution": "Some of these results are doubtful; see the notes after them.", "structure": {"cell": {"a": 10.506, "c": 8.373}, "sites": [["Na", "3a", 0, 0, 0.0003], ["Sr", "9b", 0.1308, 0.8692, 0.6671], ["Be", "9b", 0.242, 0.758, 0.9687], ["B", "9b", 0.1556, 0.8444, 0.1921], ["O", "9b", 0.2297, 0.7703, 0.1554], ["O", "18c", 0.0059, 0.2413, 0.2095], ["F", "3a", 0, 0, 0.2788], ["F", "9b", 0.2397, 0.7603, 0.4977]], "relaxed_in": "r²SCAN", "starting_structure": "a measured one from the Crystallography Open Database"}, "values": {"net_doping_per_cm3": [1e+18, 1e+19, 1e+20, 1e+21], "seebeck_coefficient_microvolt_per_K": {"300 K": [-411, -220, -72, null], "600 K": [-501, -305, -130, null], "900 K": [-555, -358, -173, null]}, "seebeck_coefficient_with_scattering_by_density_of_states_microvolt_per_K": {"300 K": [-362, -177, -47, null], "600 K": [-453, -259, -93, null], "900 K": [-505, -309, -130, null]}, "seebeck_coefficient_by_axis_microvolt_per_K": {"a": {"300 K": [-411, -219, -72, null], "600 K": [-501, -305, -129, null], "900 K": [-554, -358, -173, null]}, "c": {"300 K": [-411, -220, -72, null], "600 K": [-502, -306, -130, null], "900 K": [-555, -358, -172, null]}}, "conductivity_over_relaxation_time_1e18_per_ohm_m_s": {"300 K": [0.053, 0.53, 5.1, null], "600 K": [0.052, 0.51, 5.0, null], "900 K": [0.05, 0.5, 4.9, null]}, "conductivity_over_relaxation_time_by_axis_1e18_per_ohm_m_s": {"a": {"300 K": [0.05, 0.5, 4.8, null], "600 K": [0.049, 0.49, 4.8, null], "900 K": [0.048, 0.48, 4.7, null]}, "c": {"300 K": [0.058, 0.57, 5.6, null], "600 K": [0.057, 0.57, 5.5, null], "900 K": [0.056, 0.55, 5.4, null]}}, "fermi_level_above_the_conduction_band_bottom_eV": {"300 K": [-0.06, 0.01, 0.14, null], "600 K": [-0.17, -0.05, 0.13, null], "900 K": [-0.31, -0.12, 0.1, null]}, "conductivity_mass_in_electron_masses": {"300 K": [0.53, 0.54, 0.55, null], "600 K": [0.55, 0.55, 0.56, null], "900 K": [0.56, 0.56, 0.57, null]}, "seebeck_mass_in_electron_masses": {"300 K": [0.53, 0.53, 0.53, null], "600 K": [0.53, 0.53, 0.54, null], "900 K": [0.54, 0.54, 0.54, null]}, "highest_power_factor_over_relaxation_time_1e10_W_per_m_K2_s": {"300 K": 3.0, "600 K": 8.4, "900 K": 15}, "doping_at_that_power_factor_per_cm3": {"300 K": 3e+19, "600 K": 1e+20, "900 K": 2e+20}, "seebeck_coefficient_at_that_power_factor_microvolt_per_K": {"300 K": -130, "600 K": -132, "900 K": -133}, "gap_of_these_bands_eV": 6.77}, "ground_state": {"method": "r²SCAN", "program": "dft", "energy_above_hull_meV_per_atom": 44, "magnetic_order": "none"}, "notes_on_the_results": {"notes": ["The bands are r²SCAN's, corrected by a fit to HSE06's own levels at 36 k-points. Near the edges the fit misses a point that is left out of it by about 2 meV, on average.", "The bands have a gap of 6.77 eV, against a gap of 5.61 eV in r²SCAN with spin–orbit coupling.", "Within 0.3 eV of their bottom, the conduction bands have minima at Γ (one valley).", "A null Seebeck coefficient at one doping is where the Fermi level would lie over 0.5 eV beyond the gap, which wasn't calculated."]}, "run_times": {"this_property": ["r²SCAN+SOC single point with band energies, 4 runs (23 atoms, 54 k-points): from 15 s (bands at 26 k-points) to 2.5 min (bands at 58 k-points) on 16 vCPUs, summing to 3.5 min.", "Gaussian-process model of a hybrid's correction to the bands, 3 runs: 1 to 2 s each on 4 vCPUs (AMD EPYC), summing to 4 s.", "HSE06+SOC single point with band energies, 3 runs (23 atoms, 3×3×3 k-mesh, light settings): from 3.7 min (bands at 9 k-points) to 5.5 min (bands at 12 k-points) on 32 vCPUs (Intel Xeon), summing to 15 min.", "BoltzTraP2, band interpolation and Boltzmann transport (23 atoms, 18 bands, 55 irreducible k-points): 7 s on 4 vCPUs (AMD EPYC).", "BoltzTraP2, band interpolation and search for valleys (23 atoms, 18 bands, 55 irreducible k-points): 3 s on 4 vCPUs (AMD EPYC).", "Together these used 8.7 vCPU-hours."]}}